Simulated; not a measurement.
{"formula": "C13H8Cl4N2", "space_group": "P-1", "property": "Bader charges", "method": {"name": "r²SCAN+rVV10, with Bader's analysis of the density", "program": "our DFT code", "known_error": "In our tests on over 100 crystals, our DFT code's and VASP's mean charges of an element differed by 0.01 e in the median, and by about 0.3 e at most, in perchlorates, where our DFT code's match a calculation with all the electrons."}, "notes": ["Sites are numbered by element in the order of the structure's list, and are given only where an element's atoms differ by 0.05 e or more.", "A Bader charge is not an oxidation state: in a salt it's usually smaller, and in an alloy it also counts how the atoms share the space.", "Our own script averages the atoms' charges, and gives any maximum of the density on a bond between two like atoms of a non-metal or metalloid to those atoms.", "The remaining notes are on the crystal's structure and ground state.", "In a crystal of molecules, the gap in r²SCAN+rVV10 was typically 35 to 45% narrower than by G₀W₀ in our tests."], "values": {"mean_charges_e": {"C": 0.19, "H": 0.14, "N": -1.35, "Cl": -0.24}, "charges_of_unlike_sites_e": {"C1": 0.04, "C2": 0.06, "C3": 0.42, "C4": 0.06, "C5": 1.26, "C6": 0.03, "C7": 0.05, "C8": 0.02, "C9": 0.04, "C10": 0.06, "C11": 0.44, "C12": 0.01, "C13": 0.05, "H1": 0.5, "H2": 0.09, "H3": 0.1, "H4": 0.08, "H5": 0.1, "H6": 0.09, "H7": 0.1, "H8": 0.08}, "mean_basin_volumes_Å3": {"C": 9.8, "H": 5.8, "N": 14.8, "Cl": 30.8}}, "structure": {"cell": {"a": 7.87, "b": 9.132, "c": 10.421, "alpha": 77.06, "beta": 72.23, "gamma": 74.44}, "sites": [["C", "2i", 0.0309, 0.19, 0.1138], ["C", "2i", 0.0416, 0.2226, 0.9756], ["C", "2i", 0.1415, 0.0558, 0.1639], ["C", "2i", 0.1604, 0.1278, 0.8838], ["C", "2i", 0.2491, 0.9149, 0.3593], ["C", "2i", 0.2626, 0.9579, 0.0743], ["C", "2i", 0.2701, -0.0033, 0.9367], ["C", "2i", 0.3256, 0.6314, 0.6299], ["C", "2i", 0.3252, 0.3144, 0.4543], ["C", "2i", 0.3592, 0.4412, 0.3561], ["C", "2i", 0.3623, 0.7607, 0.5339], ["C", "2i", 0.4606, 0.2119, 0.5084], ["C", "2i", 0.4634, 0.5357, 0.6847], ["H", "2i", 0.0054, 0.0682, 0.3705], ["H", "2i", 0.0648, 0.7339, 0.8182], ["H", "2i", 0.1648, 0.155, 0.7766], ["H", "2i", 0.191, 0.606, 0.6593], ["H", "2i", 0.2528, 0.5175, 0.3128], ["H", "2i", 0.3435, 0.8494, 0.1099], ["H", "2i", 0.3797, 0.8764, 0.2882], ["H", "2i", 0.4311, 0.1096, 0.5793], ["N", "2i", 0.1238, 0.0194, 0.3042], ["N", "2i", 0.2171, 0.8608, 0.4879], ["Cl", "2i", 0.0993, 0.6128, 0.0853], ["Cl", "2i", 0.1059, 0.2799, 0.5065], ["Cl", "2i", 0.4095, 0.384, 0.8117], ["Cl", "2i", 0.4174, 0.8715, 0.8274]], "relaxed_in": "r²SCAN+rVV10", "starting_structure": "a measured one from the Crystallography Open Database"}, "ground_state": {"method": "r²SCAN+rVV10", "program": "our DFT code", "energy_above_hull_meV_per_atom": 287, "magnetic_order": "none"}, "notes_on_the_results": {"notes": ["The basins leave out 4% of the cell, where the density is under 0.001 electrons per bohr³."]}, "run_times": {"this_property": ["Our DFT code, r²SCAN+rVV10 single point with Bader charges (54 atoms, 60 k-points): 38 s on 16 vCPUs (AMD EPYC)."]}}